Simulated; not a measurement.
{"formula": "Li2PtH6", "space_group": "Fm-3m", "property": "large polarons", "method": {"name": "r²SCAN, by Fröhlich's model and Feynman's solution of it, from the band masses, the Born charges and the vibrations at Γ", "program": "dft", "known_error": "In our tests on six simple semiconductors and halides, the electrons' coupling lay within 20% of the value that follows from measurements in five (listed by Devreese, arXiv:cond-mat/0004497) and was half of it in CuCl (whose measured phonon we took from memory), and holes, edges of d or f bands and compounds of Pb, Bi or Po weren't tested."}, "notes": ["Spin–orbit coupling is left out. Where an edge is made of the levels of Pt, other than s levels, it can change that carrier's mass severalfold, and the other values change with the mass.", "Masses are in electron masses, at the polar phonons' energy from each band edge, and α is the Fröhlich coupling. The model leaves out short-range forces, which can trap a carrier whatever its α.", "Here k is in the reciprocal vectors of the cell that is given.", "The remaining notes are on the crystal's structure and ground state.", "The gap in r²SCAN is typically 20 to 30% too narrow, by our tests."], "caution": "Some of these results are doubtful; see the notes after them.", "structure": {"cell": {"a": 6.692}, "sites": [["Li", "8c", 0.25, 0.25, 0.25], ["Pt", "4a", 0, 0, 0], ["H", "24e", 0.2436, 0, 0]], "relaxed_in": "r²SCAN", "starting_structure": "a calculated one from the Materials Project"}, "values": {"electron_frohlich_coupling": 2.05, "electron_polaron_binding_meV": 95, "electron_polaron_mass_m_e": 0.58, "hole_frohlich_coupling": 2.84, "hole_polaron_binding_meV": 133, "hole_polaron_mass_m_e": 1.4, "mean_longitudinal_polar_phonon_meV": 45}, "ground_state": {"method": "r²SCAN", "program": "dft", "energy_above_hull_meV_per_atom": 0, "magnetic_order": "none"}, "notes_on_the_results": {"notes": ["ε∞ is 3.85 and ε₀ is 12.3, and 1/ε∞ − 1/ε₀, as a mean over directions, is 0.179. The longitudinal polar modes that screen most lie between 36 and 113 meV. One mean stands for them only roughly.", "Electrons, at X: the conductivity mass is 0.39, and α uses ⟨√m⟩² = 0.40. Summed over the polar modes, α is 2.05, and with a mean phonon of 45 meV the length √(ħ/2mω) is 14.6 Å. The polaron is bound by 94.7 meV, and its mass is 0.58.", "Holes, at a point near k = (0.38, 0.38, 0.02): the conductivity mass is 0.65, and α uses ⟨√m⟩² = 0.76. Summed over the polar modes, α is 2.84, and with a mean phonon of 45 meV the length √(ħ/2mω) is 10.5 Å. The polaron is bound by 133 meV, and its mass is 1.4. With the band's anisotropy, the coupling is taken to add to the polaron's mass as α = 3.38 would in a round band. By direction and band, the masses run from about 0.36 to 2.4 or more, so one mass stands for them only roughly.", "The lowest vibration at Γ, at 40 cm⁻¹, is too near zero to tell whether the crystal would distort."]}, "run_times": {"this_property": ["r²SCAN DFPT Γ-point phonons, permittivity and Born charges with their ground state (9 atoms, 5×5×5 k-mesh, 6×6×6 k-mesh for the field's response in a reduced basis, 10×10×10 k-mesh for the sum of the electric susceptibility): 71 s on 4 vCPUs (Intel Xeon).", "r²SCAN single point with band energies, 3 runs (9 atoms, 5×5×5 k-mesh): from 4 s (bands at 1 k-point) to 7 s (bands at 204 k-points) on 4 vCPUs (Intel Xeon), summing to 16 s.", "Together these used 5.8 vCPU-minutes."]}}